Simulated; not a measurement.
{"material": "β-Al₀.₇₅In₀.₂₅GaO₃/β-Al₁.₅In₀.₂₅Ga₀.₂₅O₃ on β-Ga₂O₃(010)", "family": "junctions of β-Ga₂O₃'s alloys", "design": {"substrate": "beta-Ga2O3", "face": "010", "first": "beta-Al0.75In0.25GaO3", "second": "beta-Al1.5In0.25Ga0.25O3"}, "junction": "β-Al₀.₇₅In₀.₂₅GaO₃/β-Al₁.₅In₀.₂₅Ga₀.₂₅O₃ on β-Ga₂O₃(010)", "structure": "β-gallia", "substrate": "β-Ga₂O₃", "face": "(010)", "method": {"program": "dft", "version": "0.2.0 for most permittivities and relaxations of superlattices", "settings": "PAW at 520 eV. Each layer is relaxed in r²SCAN as a strained bulk crystal. Its band edges are those of a dielectric-dependent hybrid, which is PBE0 with its share of exact exchange set once to the inverse of the layer's electronic permittivity in r²SCAN. r²SCAN adds the shifts from a finer k-mesh and from spin–orbit coupling. The potentials at the atoms of an r²SCAN superlattice line up the two layers, whose middles are held while the interfaces relax, and the barriers are the mean of its two interfaces'."}, "check_against_measurements": {"summary": "The barrier for electrons was compared with 10 measured junctions of β-(Al,Ga)₂O₃ on β-Ga₂O₃ (Bhuiyan et al., 2020, 2021 and 2023; Wakabayashi et al., 2018), each a valence offset from photoemission plus measured gaps, with up to 52% Al, which was rounded to eighths. Its mean error was 0.07 eV in a value and 0.12 eV in a change between two junctions, but nine of the ten come from one laboratory and are uncertain by 0.15 to 0.2 eV, and four are on (100), which isn't offered here since its calculated value depends by up to 0.2 eV on where the alloy's cell is cut. The barrier for holes, on which the type of alignment rests, failed its check, and the face's effect, alloys with In or more Al, other substrates and the gaps are unchecked.", "properties": {"barrier for electrons": {"bar": "met", "least_change_taken_as_resolved": "0.2 eV"}}, "failed": {"barrier for holes": "an error in a change of 0.133 eV, against a bar of 0.06 and 0.125 for predicting no change"}}, "warnings": "An alloy is one small ordered cell, the interfaces are undoped, and the atoms don't vibrate. Whether a layer could be grown, or would relax its strain, separate or take another structure, is untested.", "definitions": "The barrier for electrons is the second layer's conduction edge less the first's, and that for holes is the first's valence edge less the second's. Of the four methods, the last is the result, and the only one that the check against measurements speaks of. The substrate only sets the lattice in the plane. Strain is positive under tension, against a lattice that in an alloy is interpolated linearly between calculated ones.", "barriers_from_the_first_layer_into_the_second_eV": {"r²SCAN": {"electrons": 0.423, "holes": -0.035}, "HSE06": {"electrons": 0.375, "holes": -0.011}, "dielectric-dependent hybrid": {"electrons": 0.465, "holes": 0.17}, "that hybrid with spin–orbit coupling": {"electrons": 0.465, "holes": 0.17}}, "calculated_alignment": "straddling (type I)", "layers": [{"material": "β-Al₀.₇₅In₀.₂₅GaO₃", "is_an_ordered_model_of_an_alloy": true, "strains_along_the_cell_vectors_in_the_plane_percent": [0.33, -0.11], "principal_strains_in_the_plane_percent": [-0.4, 0.45], "strain_along_the_growth_percent": -0.47, "mean_bonds_A": {"In–O": 2.131, "Al–O": 1.947, "Ga–O in tetrahedra": 1.845}, "electronic_permittivity_r2scan": 3.49, "share_of_exact_exchange": 0.286, "orbitals_of_the_edges_r2scan": {"valence": {"O 2p": 0.982, "Ga 3d": 0.01}, "conduction": {"O 2s": 0.293, "O 2p": 0.073, "In 5s": 0.152, "Al 3s": 0.122, "Ga 4s": 0.344, "Ga 4p": 0.009}}, "gap_eV": {"r²SCAN": 3.34, "HSE06": 4.446, "dielectric-dependent hybrid": 5.54, "that hybrid with spin–orbit coupling": 5.541}, "structure_before_relaxing_A": {"symbols": ["O", "O", "O", "O", "O", "O", "O", "O", "O", "O", "O", "O", "In", "Al", "Al", "Al", "Ga", "Ga", "Ga", "Ga"], "cell": [[5.809, 0.0, 0.0], [-2.925066, 11.899769, 0.0], [0.0, 0.0, 3.036584]], "positions": [[0.156354, 1.963462, 0.0], [2.764431, 2.05866, 0.0], [0.04208, 5.902285, 0.0], [2.841854, 5.997484, 0.0], [0.119503, 9.841109, 0.0], [2.72758, 9.936307, 0.0], [4.304387, 0.047599, 1.518292], [1.582036, 3.891225, 1.518292], [4.190113, 3.986423, 1.518292], [-1.306179, 7.913346, 1.518292], [1.301898, 8.008545, 1.518292], [-1.420453, 11.85217, 1.518292], [2.990452, 4.045922, 0.0], [-0.106518, 7.853848, 0.0], [1.356015, 1.903963, 1.518292], [1.527919, 9.995806, 1.518292], [4.354899, 1.070979, 0.0], [-1.470965, 10.82879, 0.0], [-0.008432, 4.878905, 1.518292], [2.892366, 7.020864, 1.518292]]}, "structure_after_relaxing_A": {"symbols": ["O", "O", "O", "O", "O", "O", "O", "O", "O", "O", "O", "O", "In", "Al", "Al", "Al", "Ga", "Ga", "Ga", "Ga"], "cell": [[5.809, 0.0, 0.0], [-2.925066, 11.899769, 0.0], [0.0, 0.0, 3.022739]], "positions": [[0.15985, 1.788533, 0.0], [2.67447, 1.894332, 0.0], [0.103557, 6.046515, 0.0], [2.884004, 6.193272, 0.0], [0.131325, 9.831869, 0.0], [2.664184, 9.924604, 0.0], [4.281966, -0.064807, 1.511369], [1.447358, 3.770588, 1.511369], [4.373419, 3.959601, 1.511369], [-1.195848, 7.972576, 1.511369], [1.287106, 8.108012, 1.511369], [-1.465964, 11.813845, 1.511369], [2.966669, 4.07, 0.0], [-0.04586, 7.923644, 0.0], [1.293832, 1.773036, 1.511369], [1.485024, 10.006735, 1.511369], [4.314647, 0.98351, 0.0], [-1.50261, 10.774258, 0.0], [0.042886, 4.99252, 1.511369], [2.939327, 7.235049, 1.511369]]}}, {"material": "β-Al₁.₅In₀.₂₅Ga₀.₂₅O₃", "is_an_ordered_model_of_an_alloy": true, "strains_along_the_cell_vectors_in_the_plane_percent": [1.57, 1.26], "principal_strains_in_the_plane_percent": [1.03, 1.67], "strain_along_the_growth_percent": -0.57, "mean_bonds_A": {"In–O": 2.14, "Al–O": 1.959, "Al–O in tetrahedra": 1.788, "Ga–O in tetrahedra": 1.832}, "electronic_permittivity_r2scan": 3.22, "share_of_exact_exchange": 0.311, "orbitals_of_the_edges_r2scan": {"valence": {"O 2p": 0.979, "Al 3p": 0.013}, "conduction": {"O 2s": 0.271, "O 2p": 0.119, "In 5s": 0.227, "Al 3s": 0.195, "Al 3p": 0.02, "Ga 4s": 0.154, "Ga 4p": 0.01}}, "gap_eV": {"r²SCAN": 3.729, "HSE06": 4.81, "dielectric-dependent hybrid": 6.175, "that hybrid with spin–orbit coupling": 6.176}, "structure_before_relaxing_A": {"symbols": ["O", "O", "O", "O", "O", "O", "O", "O", "O", "O", "O", "O", "In", "Al", "Al", "Al", "Al", "Al", "Ga", "Al"], "cell": [[5.809, 0.0, 0.0], [-2.925066, 11.899769, 0.0], [0.0, 0.0, 2.964996]], "positions": [[0.156354, 1.963462, 0.0], [2.764431, 2.05866, 0.0], [0.04208, 5.902285, 0.0], [2.841854, 5.997484, 0.0], [0.119503, 9.841109, 0.0], [2.72758, 9.936307, 0.0], [4.304387, 0.047599, 1.482498], [1.582036, 3.891225, 1.482498], [4.190113, 3.986423, 1.482498], [-1.306179, 7.913346, 1.482498], [1.301898, 8.008545, 1.482498], [-1.420453, 11.85217, 1.482498], [2.990452, 4.045922, 0.0], [-0.106518, 7.853848, 0.0], [1.356015, 1.903963, 1.482498], [1.527919, 9.995806, 1.482498], [4.354899, 1.070979, 0.0], [-1.470965, 10.82879, 0.0], [-0.008432, 4.878905, 1.482498], [2.892366, 7.020864, 1.482498]]}, "structure_after_relaxing_A": {"symbols": ["O", "O", "O", "O", "O", "O", "O", "O", "O", "O", "O", "O", "In", "Al", "Al", "Al", "Al", "Al", "Ga", "Al"], "cell": [[5.809, 0.0, 0.0], [-2.925066, 11.899769, 0.0], [0.0, 0.0, 2.971924]], "positions": [[0.13476, 1.704797, -0.0], [2.718305, 1.854453, 0.0], [0.120768, 6.057026, 0.0], [2.886098, 6.268058, 0.0], [0.092887, 9.857814, -0.0], [2.696955, 10.00738, 0.0], [4.272882, 0.004858, 1.485962], [1.425205, 3.748641, 1.485962], [4.359818, 3.965542, 1.485962], [-1.239926, 7.943781, 1.485962], [1.340936, 8.121024, 1.485962], [-1.448639, 11.724674, 1.485962], [2.936573, 4.087418, 0.0], [-0.048732, 7.940685, -0.0], [1.30665, 1.702441, 1.485962], [1.496488, 10.046925, 1.485962], [4.316348, 0.968575, 0.0], [-1.495926, 10.773087, 0.0], [0.032327, 4.988438, 1.485962], [2.935563, 7.232073, 1.485962]]}}], "superlattice": {"thicknesses_A": {"β-Al₀.₇₅In₀.₂₅GaO₃": 10.6, "β-Al₁.₅In₀.₂₅Ga₀.₂₅O₃": 10.4}, "atoms_held": [2, 5, 9, 12, 16, 19, 22, 25, 29, 32, 36, 39, 44, 47, 50, 53, 58, 61, 64, 67, 71, 74, 78, 81, 85, 88, 93, 96, 100, 103, 107, 110, 113, 116, 121, 124, 127, 130, 135, 138], "structure_before_relaxing_A": {"symbols": ["O", "O", "O", "O", "O", "O", "O", "O", "O", "O", "O", "O", "O", "O", "O", "O", "O", "O", "O", "O", "O", "O", "O", "O", "O", "O", "O", "O", "O", "O", "O", "O", "O", "O", "O", "O", "O", "O", "O", "O", "O", "O", "In", "In", "In", "In", "Al", "Al", "Al", "Al", "Al", "Al", "Al", "Al", "Al", "Al", "Ga", "Ga", "Ga", "Ga", "Ga", "Ga", "Ga", "Ga", "Ga", "Ga", "Ga", "Ga", "Ga", "Ga", "O", "O", "O", "O", "O", "O", "O", "O", "O", "O", "O", "O", "O", "O", "O", "O", "O", "O", "O", "O", "O", "O", "O", "O", "O", "O", "O", "O", "O", "O", "O", "O", "O", "O", "O", "O", "O", "O", "O", "O", "O", "O", "In", "In", "In", "Al", "Al", "Al", "Al", "Al", "Al", "Al", "Al", "Al", "Al", "Al", "Al", "Al", "Al", "Al", "Al", "Al", "Al", "Ga", "Ga", "Ga", "Ga", "Al", "Al", "Al"], "cell": [[5.809, 0.0, 0.0], [-2.925066, 11.899769, 0.0], [0.0, 0.0, 20.98132]], "positions": [[0.15985, 1.788533, 0.0], [0.15985, 1.788533, 3.022739], [0.15985, 1.788533, 6.045478], [0.15985, 1.788533, 9.068217], [2.67447, 1.894332, 3.022739], [2.67447, 1.894332, 6.045478], [2.67447, 1.894332, 9.068217], [0.103557, 6.046515, 0.0], [0.103557, 6.046515, 3.022739], [0.103557, 6.046515, 6.045478], [0.103557, 6.046515, 9.068217], [2.884004, 6.193272, 3.022739], [2.884004, 6.193272, 6.045478], [2.884004, 6.193272, 9.068217], [0.131325, 9.831869, 0.0], [0.131325, 9.831869, 3.022739], [0.131325, 9.831869, 6.045478], [0.131325, 9.831869, 9.068217], [2.664184, 9.924604, 3.022739], [2.664184, 9.924604, 6.045478], [2.664184, 9.924604, 9.068217], [1.3569, 11.834962, 1.511369], [1.3569, 11.834962, 4.534108], [1.3569, 11.834962, 7.556847], [1.447358, 3.770588, 1.511369], [1.447358, 3.770588, 4.534108], [1.447358, 3.770588, 7.556847], [1.447358, 3.770588, 10.579586], [4.373419, 3.959601, 1.511369], [4.373419, 3.959601, 4.534108], [4.373419, 3.959601, 7.556847], [-1.195848, 7.972576, 1.511369], [-1.195848, 7.972576, 4.534108], [-1.195848, 7.972576, 7.556847], [-1.195848, 7.972576, 10.579586], [1.287106, 8.108012, 1.511369], [1.287106, 8.108012, 4.534108], [1.287106, 8.108012, 7.556847], [-1.465964, 11.813845, 1.511369], [-1.465964, 11.813845, 4.534108], [-1.465964, 11.813845, 7.556847], [-1.465964, 11.813845, 10.579586], [2.966669, 4.07, 0.0], [2.966669, 4.07, 3.022739], [2.966669, 4.07, 6.045478], [2.966669, 4.07, 9.068217], [-0.04586, 7.923644, 3.022739], [-0.04586, 7.923644, 6.045478], [-0.04586, 7.923644, 9.068217], [1.293832, 1.773036, 1.511369], [1.293832, 1.773036, 4.534108], [1.293832, 1.773036, 7.556847], [1.485024, 10.006735, 1.511369], [1.485024, 10.006735, 4.534108], [1.485024, 10.006735, 7.556847], [1.485024, 10.006735, 10.579586], [4.314647, 0.98351, 0.0], [4.314647, 0.98351, 3.022739], [4.314647, 0.98351, 6.045478], [4.314647, 0.98351, 9.068217], [-1.50261, 10.774258, 3.022739], [-1.50261, 10.774258, 6.045478], [-1.50261, 10.774258, 9.068217], [0.042886, 4.99252, 1.511369], [0.042886, 4.99252, 4.534108], [0.042886, 4.99252, 7.556847], [2.939327, 7.235049, 1.511369], [2.939327, 7.235049, 4.534108], [2.939327, 7.235049, 7.556847], [2.939327, 7.235049, 10.579586], [0.13476, 1.704797, 12.065548], [0.13476, 1.704797, 15.037472], [0.13476, 1.704797, 18.009396], [2.718305, 1.854453, 12.065548], [2.718305, 1.854453, 15.037472], [2.718305, 1.854453, 18.009396], [2.718305, 1.854453, 0.0], [0.120768, 6.057026, 12.065548], [0.120768, 6.057026, 15.037472], [0.120768, 6.057026, 18.009396], [2.886098, 6.268058, 12.065548], [2.886098, 6.268058, 15.037472], [2.886098, 6.268058, 18.009396], [2.886098, 6.268058, 0.0], [0.092887, 9.857814, 12.065548], [0.092887, 9.857814, 15.037472], [0.092887, 9.857814, 18.009396], [2.696955, 10.00738, 12.065548], [2.696955, 10.00738, 15.037472], [2.696955, 10.00738, 18.009396], [2.696955, 10.00738, 0.0], [4.272882, 0.004858, 10.579586], [4.272882, 0.004858, 13.55151], [4.272882, 0.004858, 16.523434], [4.272882, 0.004858, 19.495358], [1.425205, 3.748641, 13.55151], [1.425205, 3.748641, 16.523434], [1.425205, 3.748641, 19.495358], [4.359818, 3.965542, 10.579586], [4.359818, 3.965542, 13.55151], [4.359818, 3.965542, 16.523434], [4.359818, 3.965542, 19.495358], [-1.239926, 7.943781, 13.55151], [-1.239926, 7.943781, 16.523434], [-1.239926, 7.943781, 19.495358], [1.340936, 8.121024, 10.579586], [1.340936, 8.121024, 13.55151], [1.340936, 8.121024, 16.523434], [1.340936, 8.121024, 19.495358], [-1.448639, 11.724674, 13.55151], [-1.448639, 11.724674, 16.523434], [-1.448639, 11.724674, 19.495358], [2.936573, 4.087418, 12.065548], [2.936573, 4.087418, 15.037472], [2.936573, 4.087418, 18.009396], [-0.048732, 7.940685, 12.065548], [-0.048732, 7.940685, 15.037472], [-0.048732, 7.940685, 18.009396], [-0.048732, 7.940685, 0.0], [1.30665, 1.702441, 10.579586], [1.30665, 1.702441, 13.55151], [1.30665, 1.702441, 16.523434], [1.30665, 1.702441, 19.495358], [1.496488, 10.046925, 13.55151], [1.496488, 10.046925, 16.523434], [1.496488, 10.046925, 19.495358], [4.316348, 0.968575, 12.065548], [4.316348, 0.968575, 15.037472], [4.316348, 0.968575, 18.009396], [-1.495926, 10.773087, 12.065548], [-1.495926, 10.773087, 15.037472], [-1.495926, 10.773087, 18.009396], [-1.495926, 10.773087, 0.0], [0.032327, 4.988438, 10.579586], [0.032327, 4.988438, 13.55151], [0.032327, 4.988438, 16.523434], [0.032327, 4.988438, 19.495358], [2.935563, 7.232073, 13.55151], [2.935563, 7.232073, 16.523434], [2.935563, 7.232073, 19.495358]]}, "structure_after_relaxing_A": {"symbols": ["O", "O", "O", "O", "O", "O", "O", "O", "O", "O", "O", "O", "O", "O", "O", "O", "O", "O", "O", "O", "O", "O", "O", "O", "O", "O", "O", "O", "O", "O", "O", "O", "O", "O", "O", "O", "O", "O", "O", "O", "O", "O", "In", "In", "In", "In", "Al", "Al", "Al", "Al", "Al", "Al", "Al", "Al", "Al", "Al", "Ga", "Ga", "Ga", "Ga", "Ga", "Ga", "Ga", "Ga", "Ga", "Ga", "Ga", "Ga", "Ga", "Ga", "O", "O", "O", "O", "O", "O", "O", "O", "O", "O", "O", "O", "O", "O", "O", "O", "O", "O", "O", "O", "O", "O", "O", "O", "O", "O", "O", "O", "O", "O", "O", "O", "O", "O", "O", "O", "O", "O", "O", "O", "O", "O", "In", "In", "In", "Al", "Al", "Al", "Al", "Al", "Al", "Al", "Al", "Al", "Al", "Al", "Al", "Al", "Al", "Al", "Al", "Al", "Al", "Ga", "Ga", "Ga", "Ga", "Al", "Al", "Al"], "cell": [[5.809, 0.0, 0.0], [-2.925066, 11.899769, 0.0], [0.0, 0.0, 20.98132]], "positions": [[0.166702, 1.770349, 0.009159], [0.167067, 1.774759, 3.018057], [0.15985, 1.788533, 6.045478], [0.167208, 1.765419, 9.070753], [2.672439, 1.888367, 3.019669], [2.67447, 1.894332, 6.045478], [2.671563, 1.881182, 9.065357], [0.109558, 6.056854, 0.029363], [0.103995, 6.053713, 3.032247], [0.103557, 6.046515, 6.045478], [0.107714, 6.051462, 9.051342], [2.880233, 6.196561, 3.012478], [2.884004, 6.193272, 6.045478], [2.88095, 6.186858, 9.075555], [0.08752, 9.859148, 0.0049], [0.132971, 9.836051, 3.028495], [0.131325, 9.831869, 6.045478], [0.136266, 9.842485, 9.062014], [2.664878, 9.934527, 3.026656], [2.664184, 9.924604, 6.045478], [2.658895, 9.947924, 9.063764], [1.348258, 11.841989, 1.514812], [1.3569, 11.834962, 4.534108], [1.355283, 11.838947, 7.557822], [1.439483, 3.77335, 1.523304], [1.447358, 3.770588, 4.534108], [1.442917, 3.765368, 7.552492], [1.439506, 3.756782, 10.569424], [4.36466, 3.968205, 1.515844], [4.373419, 3.959601, 4.534108], [4.374016, 3.953293, 7.554067], [-1.199756, 7.975968, 1.52027], [-1.195848, 7.972576, 4.534108], [-1.197887, 7.975023, 7.554385], [-1.199797, 7.977102, 10.559257], [1.290508, 8.124522, 1.50496], [1.287106, 8.108012, 4.534108], [1.289315, 8.109781, 7.55764], [-1.462088, 11.774417, 1.462562], [-1.465964, 11.813845, 4.534108], [-1.463014, 11.81077, 7.557724], [-1.456681, 11.768959, 10.61979], [2.94381, 4.089326, 0.020907], [2.961462, 4.069886, 3.028192], [2.966669, 4.07, 6.045478], [2.95863, 4.058677, 9.056905], [-0.048234, 7.931791, 3.025162], [-0.04586, 7.923644, 6.045478], [-0.042692, 7.932031, 9.060676], [1.304358, 1.746354, 1.510147], [1.293832, 1.773036, 4.534108], [1.294533, 1.764759, 7.555699], [1.494663, 10.018558, 1.512158], [1.485024, 10.006735, 4.534108], [1.485073, 10.011438, 7.553509], [1.491476, 10.032607, 10.574593], [4.314043, 0.985561, 0.001579], [4.315859, 0.983096, 3.025428], [4.314647, 0.98351, 6.045478], [4.315091, 0.975706, 9.076648], [-1.500028, 10.781088, 3.012434], [-1.50261, 10.774258, 6.045478], [-1.499988, 10.777138, 9.07386], [0.036846, 4.995699, 1.529524], [0.042886, 4.99252, 4.534108], [0.040586, 4.98992, 7.549425], [2.936356, 7.23329, 1.494267], [2.939327, 7.235049, 4.534108], [2.939386, 7.231953, 7.562176], [2.937013, 7.230477, 10.588408], [0.127658, 1.726208, 12.067577], [0.13476, 1.704797, 15.037472], [0.134204, 1.712307, 18.00864], [2.72301, 1.859076, 12.061444], [2.718305, 1.854453, 15.037472], [2.718303, 1.858057, 18.015529], [2.670408, 1.891812, 0.015581], [0.112005, 6.054934, 12.047927], [0.120768, 6.057026, 15.037472], [0.116085, 6.054625, 18.017714], [2.88581, 6.222268, 12.129992], [2.886098, 6.268058, 15.037472], [2.886368, 6.270487, 18.001227], [2.883785, 6.233298, -0.055158], [0.091227, 9.858974, 12.070602], [0.092887, 9.857814, 15.037472], [0.089851, 9.851262, 18.008573], [2.702315, 9.986324, 12.059682], [2.696955, 10.00738, 15.037472], [2.70348, 9.991508, 18.009802], [2.698846, 9.991976, 0.018286], [4.278329, -0.029453, 10.620344], [4.276354, 0.003535, 13.553765], [4.272882, 0.004858, 16.523434], [4.27269, -0.028243, 19.446552], [1.430464, 3.746248, 13.548229], [1.425205, 3.748641, 16.523434], [1.43138, 3.762148, 19.496013], [4.371551, 3.962355, 10.5602], [4.369628, 3.957042, 13.55793], [4.359818, 3.965542, 16.523434], [4.362637, 3.960244, 19.504878], [-1.238919, 7.947749, 13.549538], [-1.239926, 7.943781, 16.523434], [-1.239246, 7.943991, 19.502159], [1.292621, 8.126089, 10.574694], [1.340168, 8.120998, 13.549524], [1.340936, 8.121024, 16.523434], [1.339439, 8.1181, 19.503329], [-1.453753, 11.728619, 13.553511], [-1.448639, 11.724674, 16.523434], [-1.458784, 11.733078, 19.500697], [2.956538, 4.070194, 12.057974], [2.936573, 4.087418, 15.037472], [2.940651, 4.094545, 18.015993], [-0.045351, 7.93981, 12.069256], [-0.048732, 7.940685, 15.037472], [-0.052445, 7.938129, 18.009024], [-0.050972, 7.940967, 0.006057], [1.29911, 1.735938, 10.582416], [1.302591, 1.71083, 13.553611], [1.30665, 1.702441, 16.523434], [1.308137, 1.720333, 19.489851], [1.495761, 10.046379, 13.548538], [1.496488, 10.046925, 16.523434], [1.498252, 10.032356, 19.500327], [4.318273, 0.973559, 12.074577], [4.316348, 0.968575, 15.037472], [4.316874, 0.977225, 17.998502], [-1.497573, 10.770495, 12.07194], [-1.495926, 10.773087, 15.037472], [-1.495429, 10.774183, 18.013954], [-1.49923, 10.776869, 0.005612], [0.042998, 4.99012, 10.55078], [0.038118, 4.988689, 13.54205], [0.032327, 4.988438, 16.523434], [0.031971, 4.99148, 19.515022], [2.936982, 7.23792, 13.567766], [2.935563, 7.232073, 16.523434], [2.936612, 7.237348, 19.479314]]}}, "run_times": ["r²SCAN relaxation of a strained layer in the DFT code (20 atoms): 59 s on 16 vCPUs (AMD EPYC).", "r²SCAN bands and permittivity of a strained layer in the DFT code (20 atoms): 622 s on 16 vCPUs (Intel Xeon).", "r²SCAN, HSE06, dielectric-dependent hybrid and spin–orbit levels of a strained layer in the DFT code (20 atoms): 78 s on 16 vCPUs (AMD EPYC).", "r²SCAN relaxation of a strained layer in the DFT code (20 atoms): 49 s on 16 vCPUs (Intel Xeon).", "r²SCAN bands and permittivity of a strained layer in the DFT code (20 atoms): 80 s on 16 vCPUs (AMD EPYC).", "r²SCAN, HSE06, dielectric-dependent hybrid and spin–orbit levels of a strained layer in the DFT code (20 atoms): 96 s on 16 vCPUs (Intel Xeon).", "r²SCAN relaxation of the superlattice (140 atoms): 78 s on 16 vCPUs (AMD EPYC)."]}